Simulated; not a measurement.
{"title": "First ligand exchange, on amorphous SiO₂ with 4.1 OH per nm²: Ta(NMe₂)₅ binds at O–H and loses NMe₂ as HNMe₂", "sort": "first ligand exchange", "process": "Steps of this sort occur in a precursor's half-cycle of atomic layer deposition. These molecules and this surface are one of many combinations that were calculated for comparison, and need not be a working process.", "equation": "O–H* + Ta(NMe₂)₅ → O–Ta(NMe₂)₄* + HNMe₂", "notation": "A star marks what is bound to the surface. NMe₂ is dimethylamido.", "surface": "amorphous SiO₂ with 4.1 OH per nm²", "molecules": ["Ta(NMe₂)₅, pentakis(dimethylamido)tantalum (PDMAT)", "HNMe₂, dimethylamine"], "series": [{"series": "on several surfaces: Ta(NMe₂)₅ binds at X–H and loses NMe₂ as HNMe₂", "what_changes": "the surface", "here": "amorphous SiO₂ with 4.1 OH per nm²"}, {"series": "on amorphous SiO₂ with 4.1 OH per nm²: Ta(NMe₂)₅ loses one NMe₂ after another, the first as it arrives from the gas", "what_changes": "the number of ligands already lost", "here": 0}], "method": {"slab": "The slab was cut from a glass that the learned potential PET-MAD-S 1.6 quenched from the melt, and that r²SCAN+rVV10 relaxed to zero stress. Its lower part is held, and the cut bonds there are capped with H or OH. That potential chose which silanols to condense, and annealed the top, and r²SCAN+rVV10 then chose among several forms. This is one patch of 1.5 nm² of one glass, whose sites differ from each other and from other patches'. It has strained small rings, and hollows about 5 Å deep. For this record DFT relaxed all but the 34 held atoms of the slab's 101 (Si₂₉H₁₂O₆₀), in a periodic cell of 12.05 by 12.04 Å at 91° (1.45 nm²) that is 30 Å high. Any DFT that went into making the slab beforehand, as for its lattice constants, was done in our DFT code, another plane-wave PAW code.", "dft": "Plane-wave PAW DFT in VASP 6.6.1, with a cutoff of 500 eV, the Γ point alone, Gaussian smearing of 0.01 eV and a dipole correction. Each gas is one molecule in a box, at the same cutoff. The PAW datasets are VASP's C_GW_new, H_GW, N_GW_new, O_GW_new, Si and Ta_sv_GW, whose projectors are applied in real space on slabs. Structures were converged on r²SCAN+rVV10's own forces, to 0.03 eV/Å unless a doubt says otherwise, by our optimiser, in which a learned potential only chooses the next point. Each energy is then a single point from a fresh start, with its total moment held at a whole number. Where a closed shell on a slab had orbitals that polarise easily, or a narrow gap, a start with opposed moments was tried too, and a triplet if that won, if the gap was narrow or, in r²SCAN+rVV10, if one atom had filled and empty levels close together. A molecule with a small gap was tried at other total moments. Other methods began from r²SCAN+rVV10's moments, and on a slab kept an open shell's total. The lowest state is given, and that search can miss a lower one. The values in HSE06-D3(BJ), rev-vdW-DF2 and RPBE are such single points on r²SCAN+rVV10's structures, and not those methods' own minima or saddles. RPBE has no dispersion term, so can put a state that dispersion binds, as it does a large adsorbed molecule, far too high. Short launches in RPBE start each run, seed its spins, and print the charges of r²SCAN+rVV10's orbitals, which they then hold still. Their energies and forces, of which VASP can warn, aren't used.", "search": "Paths were searched with the potential PET-MAD (PET-MAD-S 1.6, learned from r²SCAN without spin), with D3(BJ) added. From 24 choices of reacting atoms it relaxed 217 poses with the bonds half made, tried to climb from 32 of them to saddles, and drove the bonds from 20 other starts, and found 25 paths, repeats included. The choices were of these sorts: at an OH bonded to one Si, with that group's own hydrogen; at an OH bonded to one Si, with the proton of a neighbour, an OH bonded to one Si; at an OH bonded to one Si, with that group's own hydrogen, from a start that also touches an OH bonded to one Si. A second learned potential made 191 further searches for saddles and relaxed 200 poses of the adsorbed gas. The path that is given began as the second potential's proposal. 5 of the lowest paths were then tried in DFT. The record gives one that runs downhill from the gas if there is one, and otherwise the lowest, preferring those without side reactions. Each saddle has a negative curvature in DFT, and was followed down on both sides. A lower path, or another reaction altogether, may exist. Any barrier between the gas and the path's start wasn't searched for in DFT.", "clusters": "A value “on a cluster” is the slab's in HSE06-D3(BJ), plus the named method's less HSE06-D3(BJ)'s on C10H34N5OSiTa, which is cut from each structure around the reacting atoms, with H on its 3 cut bonds. A gas is its own cluster. Those runs are PySCF's, all-electron and scalar-relativistic (X2C), with density fitting and no counterpoise correction. The functionals are in x2c-TZVPPall with added diffuse functions, and the VV10 and rVV10 terms are evaluated on densities that were converged without them. Whatever the cluster leaves out, such as most of a molecule's binding by dispersion, stays the hybrid's. As a test of the cut, the change from r²SCAN+rVV10 to HSE06-D3(BJ) in the reaction energy differs by 0.18 eV between cluster and slab, or 12% of that value. In six other cases, ωB97M-V's values on a cluster lay a mean 0.07 eV (6%) from its values on the whole slab in our DFT code, mostly binding more, and 0.19 eV (25%) for one adsorption.", "zero_point_terms": "They are harmonic, from the vibrations of 17 atoms at and around the reacting bonds, with all the others held. Each is for r²SCAN+rVV10's own states, and needn't suit a method whose value is between others. None is given for a value whose free molecule isn't wholly among those atoms. DFT's are from central differences of 0.03 Å, which soften the turning of an X–H, so that a free H₂'s or HF's reads up to about 200i cm⁻¹. "}, "known_errors": ["This sort of step missed our check against measurements. Against 4 measured apparent activation energies, of silanes with silica's OH and of water with Al–CH₃, with zero-point terms added, r²SCAN+rVV10 was off by 0.27 eV on average (31% of their mean size), and too low in 2. On the same structures the error was 0.26 eV (30%) in HSE06-D3(BJ), 0.28 eV (33%) in rev-vdW-DF2, 0.48 eV (56%) in RPBE. Of 5 differences over 0.3 eV between those cases, r²SCAN+rVV10 had the right sign in 3, and was off by 0.45 eV (55%) on average. One reference was measured in supercritical CO₂, and one is our slope through two measured rates. No barrier of a metal precursor, or on a nitride, was checked. As a rough test of energies, one molecule's ligand exchanges in r²SCAN+rVV10 released this share of a whole cycle's measured heat, which includes the film's condensation: 72% for Al₂O₃. These checks, and any counts of repeated searches, are from calculations in our DFT code, another code. On our DFT code's structures for 81 cases, VASP's barriers and energies differed from that code's by a mean 0.016 eV in r²SCAN+rVV10 (1.4% of their mean size), by 0.009 eV or less in HSE06-D3(BJ) and RPBE (under 1%), and by 0.031 eV in rev-vdW-DF2 (3%). In the 38 quickest of 64 cases that were repeated whole, r²SCAN+rVV10's values differed by a median 0.013 eV (1%). But three of those searches ended with another path or site, and had values up to fourfold, or 1.5 eV, apart.", "In 97 random steps of this kind, searched with one potential, a second search with twice the tries found a path more than 0.1 eV lower, or one with no barrier, in 16, where barriers averaged 0.9 eV. Three slower ones hadn't ended, and neither search can find a mechanism that wasn't among its routes.", "In our DFT code, a finer k-mesh moved barriers and reaction energies by under 0.01 eV on average (under 1%), and by 0.17 eV at most.", "Energies are electronic ones, extrapolated to no smearing, with no zero-point, thermal or entropy terms and no spin–orbit coupling. They hold for this slab and coverage, and the slab's size wasn't varied for this case."], "doubts": ["Some of these results are doubtful; see the notes after them."], "reacting_bonds": {"site_and_mechanism": "at an OH bonded to one Si, with that group's own hydrogen", "bonds_to_form": ["H93–N113", "Ta102–O92"], "bonds_to_break": ["O92–H93"], "bonds_free_to_break_or_stay": ["Ta102–N113"]}, "outcome": "One saddle was found on the path. The path's largest rise is from the path's end to the products apart.", "values": [{"quantity": "barrier", "definition": "The energy of the saddle less that of the path's start.", "eV": {"r²SCAN+rVV10": 0.02, "HSE06-D3(BJ)": 0.03, "rev-vdW-DF2": 0.02, "RPBE": 0.02, "ωB97M-V on a cluster": 0.07}, "agreement": "The slab's 3 methods with dispersion span 0.01 eV.", "zero_point_term_to_add_eV": {"r²SCAN+rVV10": -0.07}}, {"quantity": "saddle's energy from the gas", "definition": "The energy of the saddle less that of the reactants apart. It's negative where the saddle lies below the gas's level.", "eV": {"r²SCAN+rVV10": -1.24, "HSE06-D3(BJ)": -1.26, "rev-vdW-DF2": -1.16, "RPBE": 0.53, "ωB97M-V on a cluster": -1.17}, "agreement": "The slab's 3 methods with dispersion agree on the sign, and span 0.10 eV, or 8% of r²SCAN+rVV10's value. RPBE, without dispersion, has the opposite sign to r²SCAN+rVV10."}, {"quantity": "reverse barrier", "definition": "The energy of the saddle less that of the path's end.", "eV": {"r²SCAN+rVV10": 0.72, "HSE06-D3(BJ)": 0.61, "rev-vdW-DF2": 0.58, "RPBE": 0.22, "ωB97M-V on a cluster": 0.86}, "agreement": "The slab's 3 methods with dispersion span 0.14 eV, or 19% of r²SCAN+rVV10's value.", "zero_point_term_to_add_eV": {"r²SCAN+rVV10": -0.18}}, {"quantity": "largest rise", "definition": "Each method's own largest rise from one state to a later one, between the reactants and the products, among the states that it calculated. In r²SCAN+rVV10 it's from the path's end to the products apart.", "eV": {"r²SCAN+rVV10": 0.49, "HSE06-D3(BJ)": 0.21, "rev-vdW-DF2": 0.35, "RPBE": 0.53, "ωB97M-V on a cluster": 0.38}, "agreement": "The slab's 3 methods with dispersion span 0.28 eV, or 57% of r²SCAN+rVV10's value.", "zero_point_term_to_add_eV": {"r²SCAN+rVV10": -0.09}}, {"quantity": "adsorption energy", "definition": "The energy of the path's start less that of the reactants apart. It's negative where the gas binds, before it reacts. Only places near the reacting sites were searched.", "eV": {"r²SCAN+rVV10": -1.27, "HSE06-D3(BJ)": -1.28, "rev-vdW-DF2": -1.17, "RPBE": 0.5, "ωB97M-V on a cluster": -1.24}, "agreement": "The slab's 3 methods with dispersion agree on the sign, and span 0.11 eV, or 9% of r²SCAN+rVV10's value. RPBE, without dispersion, has the opposite sign to r²SCAN+rVV10."}, {"quantity": "reaction energy", "definition": "The energy of the products apart less that of the reactants apart. It's negative where the step releases energy. The surface after was relaxed from this path's end, and may not be in its lowest form.", "eV": {"r²SCAN+rVV10": -1.47, "HSE06-D3(BJ)": -1.65, "rev-vdW-DF2": -1.39, "RPBE": -0.65, "ωB97M-V on a cluster": -1.65}, "agreement": "The slab's 3 methods with dispersion agree on the sign, and span 0.26 eV, or 18% of r²SCAN+rVV10's value. RPBE, without dispersion, has the same sign as r²SCAN+rVV10."}, {"quantity": "reaction energy to the lowest product found", "definition": "The same equation's energy, to the lowest product of a separate search over sites and conformers, which a learned potential proposed and DFT relaxed. No path to that product was calculated. This case's series take this value. Its route or site, before it relaxed: at an OH bonded to one Si, with that group's own hydrogen. In it O98 is bonded to Si74 and Ta102; Ta102 is bonded to N140, N122, N104, N131 and O98.", "eV": {"r²SCAN+rVV10": -1.95, "HSE06-D3(BJ)": -2.12, "rev-vdW-DF2": -1.88, "RPBE": -0.87}, "agreement": "The slab's 3 methods with dispersion agree on the sign, and span 0.24 eV, or 12% of r²SCAN+rVV10's value. RPBE, without dispersion, has the same sign as r²SCAN+rVV10."}, {"quantity": "reaction energy before anything leaves", "definition": "The energy of the path's end less that of the reactants apart.", "eV": {"r²SCAN+rVV10": -1.96, "HSE06-D3(BJ)": -1.86, "rev-vdW-DF2": -1.74, "RPBE": 0.31, "ωB97M-V on a cluster": -2.03}, "agreement": "The slab's 3 methods with dispersion agree on the sign, and span 0.22 eV, or 11% of r²SCAN+rVV10's value. RPBE, without dispersion, has the opposite sign to r²SCAN+rVV10."}, {"quantity": "desorption energy of what leaves", "definition": "The energy of the products apart less that of the path's end. It includes the surface's relaxation afterwards, and no barrier to it was searched for.", "eV": {"r²SCAN+rVV10": 0.49, "HSE06-D3(BJ)": 0.21, "rev-vdW-DF2": 0.35, "RPBE": -0.95, "ωB97M-V on a cluster": 0.38}, "agreement": "The slab's 3 methods with dispersion agree on the sign, and span 0.28 eV, or 57% of r²SCAN+rVV10's value. RPBE, without dispersion, has the opposite sign to r²SCAN+rVV10.", "zero_point_term_to_add_eV": {"r²SCAN+rVV10": -0.09}}], "rate_constants": {"about": "log₁₀ of rates in s⁻¹ over one saddle at one site, by harmonic transition-state theory. Each takes its method's energies, and r²SCAN+rVV10's quantum vibrations of the atoms that the zero-point terms cover, with those under 50 cm⁻¹ raised to that. The spread is that of the methods with dispersion. It isn't the whole error, since tunnelling, other paths, anharmonic motion and the other atoms' entropy are left out. None is given where a barrier is too low for the theory, or from a molecule that the method binds by under 3kT. They haven't been checked against measurements, and aren't rates of growth or etching.", "tables": [{"of": "Backwards from the path's end over the saddle. The molecule can desorb instead, so this doesn't rank gases by how readily they react.", "rates": [{"celsius": 100, "log10_per_second": {"r²SCAN+rVV10": 5.4, "HSE06-D3(BJ)": 6.9, "rev-vdW-DF2": 7.2, "RPBE": null, "ωB97M-V on a cluster": 3.5}, "spread_in_decades": 3.7}, {"celsius": 200, "log10_per_second": {"r²SCAN+rVV10": 7.0, "HSE06-D3(BJ)": null, "rev-vdW-DF2": 8.5, "RPBE": null, "ωB97M-V on a cluster": 5.5}}, {"celsius": 300, "log10_per_second": {"r²SCAN+rVV10": 8.1, "HSE06-D3(BJ)": null, "rev-vdW-DF2": 9.2, "RPBE": null, "ωB97M-V on a cluster": 6.8}}, {"celsius": 400, "log10_per_second": {"r²SCAN+rVV10": 8.8, "HSE06-D3(BJ)": null, "rev-vdW-DF2": 9.8, "RPBE": null, "ωB97M-V on a cluster": 7.7}}]}]}, "notes": ["HSE06-D3(BJ)'s exact exchange is on VASP's coarser grid (PRECFOCK = Fast). "], "states": {"about": "All of these are r²SCAN+rVV10's, unless a key names another method. An atom's number is its place in the cell, and a bonded neighbour is any atom within about 1.3 times the sum of the covalent radii, which at a saddle can be a mere contact. Energies count from the surface before the step, with any arriving gas far away. An imaginary wavenumber is from DFT's curvature along a direction that the optimiser's model gave, so its size is roughly a lower limit. Stiff vibrations are the harmonic ones above 1300 cm⁻¹, of the atoms around the reacting bonds alone. A slab's gap and edges are those of the whole thin slab at its k-points, surface states and underside included, so they aren't the material's own. Where a molecule has no bound empty level, its LUMO is a state of its box. The dipole is the whole cell's, and is positive where its positive end is on top. Bader's charges are from VASP's smooth valence density, in basins that critic2 found, and in tests lay up to 0.23 e from those of our DFT code (about 6% of Si's, and 10% of H's). ", "in_order": [{"state": "the surface before the step", "is": "a minimum", "lengths_Å": {"O92–H93": 0.96}, "stiff_vibrations_per_cm": [3861], "bonded_neighbours_Å": {"O92": "H93 0.96, Si71 1.62", "H93": "O92 0.96"}, "bader_charges_e": {"O92": -1.47, "H93": 0.68}, "gap_eV": {"r²SCAN+rVV10": 6.21, "HSE06-D3(BJ)": 7.32}, "band_edges_from_the_vacuum_eV": {"r²SCAN+rVV10": {"highest_filled": -8.14, "lowest_empty": -1.94}, "HSE06-D3(BJ)": {"highest_filled": -9.1, "lowest_empty": -1.78}}, "dipole_e_Å": -0.5}, {"state": "the arriving gas", "is": "a molecule of TaC₁₀H₃₀N₅", "lengths_Å": {"Ta102–N113": 2.04}, "bonded_neighbours_Å": {"Ta102": "N131 1.99, N104 2.03, N140 2.03, N113 2.04, N122 2.04", "N113": "C114 1.44, C112 1.45, Ta102 2.04"}, "bader_charges_e": {"Ta102": 2.56, "N113": -1.27}, "homo_lumo_gap_eV": {"r²SCAN+rVV10": 3.61, "HSE06-D3(BJ)": 4.43}}, {"state": "the path's start", "is": "a minimum", "energy_eV": -1.27, "lengths_Å": {"H93–N113": 1.65, "Ta102–O92": 3.23, "O92–H93": 1.02, "Ta102–N113": 2.13}, "bonded_neighbours_Å": {"O92": "H93 1.02, Si71 1.58", "H93": "O92 1.02", "Ta102": "N131 1.97, N140 1.97, N104 1.99, N113 2.13, N122 2.13", "N113": "C114 1.46, C112 1.46, Ta102 2.13"}, "bader_charges_e": {"O92": -1.53, "H93": 0.67, "Ta102": 2.58, "N113": -1.28, "sum over the atoms from the gas": 0.18}, "gap_eV": {"r²SCAN+rVV10": 3.4, "HSE06-D3(BJ)": 4.27}, "dipole_e_Å": 0.21}, {"state": "the saddle", "is": "a saddle", "energy_eV": -1.24, "lengths_Å": {"H93–N113": 1.36, "Ta102–O92": 3.25, "O92–H93": 1.14, "Ta102–N113": 2.19}, "angles_deg": {"O92–H93–N113": 171, "Ta102–N113–H93": 90, "H93–O92–Ta102": 45, "N113–Ta102–O92": 50}, "imaginary_wavenumber_per_cm": 390, "bonded_neighbours_Å": {"O92": "H93 1.14, Si71 1.57", "H93": "O92 1.14", "Ta102": "N140 1.97, N131 1.97, N104 1.99, N122 2.10, N113 2.19", "N113": "C114 1.46, C112 1.46, Ta102 2.19"}, "bader_charges_e": {"O92": -1.52, "H93": 0.61, "Ta102": 2.57, "N113": -1.27}, "gap_eV": {"r²SCAN+rVV10": 3.33, "HSE06-D3(BJ)": 4.21}, "dipole_e_Å": 0.42}, {"state": "the path's end", "is": "a minimum", "energy_eV": -1.96, "lengths_Å": {"H93–N113": 1.02, "Ta102–O92": 2.04, "O92–H93": 2.2, "Ta102–N113": 2.42}, "bonded_neighbours_Å": {"O92": "Si71 1.60, Ta102 2.04", "H93": "N113 1.02", "Ta102": "N131 2.00, N140 2.05, N104 2.06, N122 2.10, N113 2.42, O92 2.04", "N113": "H93 1.02, C112 1.47, C114 1.47, Ta102 2.42"}, "bader_charges_e": {"O92": -1.48, "H93": 0.46, "Ta102": 2.69, "N113": -1.22}, "gap_eV": {"r²SCAN+rVV10": 2.8, "HSE06-D3(BJ)": 3.68}, "dipole_e_Å": 0.23}, {"state": "the surface after the step", "is": "a minimum", "lengths_Å": {"Ta102–O92": 1.98}, "bonded_neighbours_Å": {"O92": "Si71 1.58, Ta102 1.98", "Ta102": "N122 1.97, N131 1.99, N140 2.05, N104 2.06, O92 1.98"}, "bader_charges_e": {"O92": -1.47, "Ta102": 2.62}, "gap_eV": {"r²SCAN+rVV10": 3.33, "HSE06-D3(BJ)": 4.14}, "band_edges_from_the_vacuum_eV": {"r²SCAN+rVV10": {"highest_filled": -4.81, "lowest_empty": -1.48}, "HSE06-D3(BJ)": {"highest_filled": -5.4, "lowest_empty": -1.26}}, "dipole_e_Å": -0.13}, {"state": "the leaving gas", "is": "a molecule of C₂H₇N", "lengths_Å": {"H93–N113": 1.01}, "bonded_neighbours_Å": {"H93": "N113 1.01", "N113": "H93 1.01, C114 1.45, C112 1.45"}, "bader_charges_e": {"H93": 0.39, "N113": -1.14}, "homo_lumo_gap_eV": {"r²SCAN+rVV10": 5.13, "HSE06-D3(BJ)": 5.61}}]}, "structures": {"about": "Positions in Å of the reacting groups and the atoms that hold them, with the vacuum along +z. The slab is periodic in its plane, so two bonded atoms may be printed a cell apart. The minima and saddles are r²SCAN+rVV10's.", "the path's start": "Si71 10.32 0.75 14.52; O92 11.25 1.08 15.76; H93 11.66 0.70 16.61; Ta102 12.83 2.52 18.19; C103 10.49 2.61 20.07; N104 10.90 2.65 18.68; C105 9.77 2.89 17.81; H106 9.74 1.83 20.24; H107 11.34 2.41 20.73; H108 10.03 3.57 20.38; H109 10.10 2.97 16.77; H110 9.24 3.81 18.09; H111 9.05 2.07 17.86; C112 13.51 -0.44 17.10; N113 12.65 0.42 17.89; C114 11.91 -0.40 18.84; H115 14.36 -0.85 17.67; H116 13.91 0.10 16.24; H117 12.95 -1.31 16.72; H118 11.20 0.21 19.40; H119 12.58 -0.89 19.56; H120 11.35 -1.19 18.33; C121 14.02 5.41 17.81; N122 12.80 4.66 18.10; C123 11.90 5.53 18.87; H124 14.72 4.81 17.24; H125 14.52 5.72 18.74; H126 13.80 6.33 17.25; H127 12.32 5.77 19.86; H128 10.93 5.06 19.01; H129 11.76 6.49 18.35; C130 14.75 1.21 20.15; N131 13.93 2.36 19.81; C132 14.07 3.40 20.81; H133 14.65 0.42 19.40; H134 14.47 0.80 21.13; H135 15.81 1.49 20.20; H136 15.11 3.75 20.87; H137 13.44 4.26 20.58; H138 13.79 3.03 21.80; C139 13.62 3.17 15.31; N140 13.98 2.60 16.59; C141 15.38 2.19 16.62; H142 12.54 3.34 15.24; H143 14.14 4.12 15.15; H144 13.90 2.49 14.50; H145 15.61 1.49 15.81; H146 16.04 3.06 16.50; H147 15.63 1.71 17.57", "the saddle": "Si71 10.33 0.75 14.56; O92 11.23 1.02 15.82; H93 11.78 0.69 16.75; Ta102 12.86 2.57 18.17; C103 10.54 2.66 20.03; N104 10.93 2.68 18.63; C105 9.79 2.90 17.77; H106 9.80 1.86 20.21; H107 11.39 2.48 20.69; H108 10.06 3.60 20.33; H109 10.10 2.96 16.73; H110 9.26 3.82 18.04; H111 9.07 2.07 17.85; C112 13.53 -0.45 17.09; N113 12.60 0.42 17.81; C114 11.82 -0.38 18.74; H115 14.34 -0.84 17.73; H116 13.98 0.09 16.26; H117 13.00 -1.32 16.69; H118 11.03 0.22 19.20; H119 12.44 -0.79 19.55; H120 11.35 -1.23 18.23; C121 14.09 5.42 17.81; N122 12.87 4.67 18.12; C123 11.97 5.55 18.86; H124 14.79 4.81 17.24; H125 14.59 5.75 18.73; H126 13.86 6.33 17.24; H127 12.37 5.80 19.86; H128 10.99 5.09 18.99; H129 11.84 6.51 18.34; C130 14.74 1.17 20.10; N131 13.96 2.36 19.79; C132 14.14 3.38 20.80; H133 14.61 0.40 19.35; H134 14.45 0.76 21.08; H135 15.81 1.42 20.16; H136 15.19 3.69 20.86; H137 13.54 4.26 20.59; H138 13.85 3.00 21.80; C139 13.63 3.15 15.30; N140 14.02 2.60 16.57; C141 15.43 2.22 16.60; H142 12.55 3.28 15.23; H143 14.12 4.12 15.12; H144 13.92 2.47 14.49; H145 15.66 1.50 15.81; H146 16.08 3.10 16.45; H147 15.70 1.76 17.56", "the path's end": "Si71 10.30 0.94 14.62; O92 11.14 1.31 15.94; H93 10.97 -0.47 17.21; Ta102 12.08 1.86 17.66; C103 10.01 1.55 20.07; N104 10.29 1.82 18.68; C105 9.06 2.20 18.01; H106 9.22 0.79 20.17; H107 10.90 1.19 20.59; H108 9.64 2.45 20.59; H109 9.26 2.58 17.01; H110 8.51 2.97 18.56; H111 8.38 1.34 17.89; C112 12.76 -1.27 16.78; N113 11.86 -0.56 17.69; C114 11.61 -1.35 18.90; H115 13.75 -1.36 17.22; H116 12.85 -0.72 15.85; H117 12.38 -2.28 16.58; H118 10.95 -0.80 19.57; H119 12.55 -1.55 19.42; H120 11.15 -2.31 18.65; C121 13.33 4.71 17.51; N122 12.08 3.95 17.70; C123 11.20 4.76 18.56; H124 13.89 4.33 16.66; H125 13.97 4.66 18.39; H126 13.10 5.77 17.33; H127 11.71 5.03 19.50; H128 10.29 4.21 18.81; H129 10.93 5.70 18.07; C130 14.09 0.54 19.66; N131 13.13 1.58 19.34; C132 13.11 2.56 20.41; H133 14.25 -0.12 18.81; H134 13.77 -0.05 20.53; H135 15.07 0.98 19.92; H136 14.06 3.11 20.48; H137 12.30 3.28 20.28; H138 12.95 2.07 21.39; C139 13.97 1.93 15.16; N140 13.84 1.90 16.61; C141 15.18 2.12 17.14; H142 13.04 1.63 14.68; H143 14.22 2.94 14.80; H144 14.78 1.27 14.83; H145 15.82 1.24 16.97; H146 15.67 2.96 16.63; H147 15.16 2.34 18.21"}, "notes_on_the_results": {"doubts": ["Another proposed path, which might be lower, came to nothing in DFT. A fragment took another site first.", "One of the potential's lowest adsorbed complexes reacted as DFT relaxed it, by this step or another, so there may be a way with no barrier, or a deeper well before the saddle."]}, "run_times": ["search for the step's paths with the learned potential PET-MAD and D3(BJ) (147 atoms): 9,266 s on 16 vCPUs (AMD EPYC).", "first guesses at the step's saddles with the learned potential PET-MAD and D3(BJ) (147 atoms): 1,148 s on 16 vCPUs (AMD EPYC).", "searches for saddles and their ends with a learned potential, and not DFT, 3 runs (147 atoms): 30 to 342 s each on one shared H100.", "relaxations with a learned potential, and not DFT, 2 runs (137 to 147 atoms): 48 to 66 s each on one shared H100.", "checks of the proposed structures with the learned potential PET-MAD and D3(BJ), 2 runs (147 atoms): 104 to 925 s each on 8 vCPUs (AMD EPYC).", "search for the lowest product with the learned potential PET-MAD and D3(BJ) (147 atoms): 728 s on 16 vCPUs (AMD EPYC).", "single points of a molecule or a capped cluster in HSE06-D3(BJ), ωB97M-V, r²SCAN+rVV10, in a triple-zeta basis, in PySCF, 2 runs (6 to 10 atoms): 18 to 35 s each on 8 vCPUs (AMD EPYC).", "single points of a molecule or a capped cluster in HSE06-D3(BJ), ωB97M-V, r²SCAN+rVV10, in a triple-zeta basis, in PySCF, 2 runs (42 to 46 atoms): 459 to 842 s each on 16 vCPUs (AMD EPYC).", "single points of a molecule or a capped cluster in HSE06-D3(BJ), ωB97M-V, r²SCAN+rVV10, in a triple-zeta basis, in PySCF, 3 runs (52 atoms): 684 to 752 s each on 32 vCPUs (AMD EPYC)."]}